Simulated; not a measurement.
{"formula": "VNiPd2As2", "space_group": "Pmc2_1", "property": "orbital make-up of the electronic states", "method": {"name": "r²SCAN, with Löwdin's projections of the states", "program": "our DFT code", "known_error": "In our tests on 61 crystals, our DFT code and VASP agreed within 0.05 eV on a centre and 1 point on a share nine times in ten, but another choice of orbitals often changes a share by 10 to 60% of itself, and typically moves a centre by 0.1 eV, or by 0.3 for an early metal's d and 0.7 for a metal's p."}, "notes": ["Our DFT code projects the states on free atoms' orbitals, made orthogonal by Löwdin's method, and our own script averages over energy, so counts and shares are approximate.", "A shell's centre is the mean energy of the middle 80% of its filled states, over all its element's atoms, and its marks are the means around their 10% and 90% points. Its count includes its share of the bonds, so a formally empty shell has one too.", "Energies are from the Fermi level, and states are counted down to −12 eV, or −17 for V 3d, As 4s and As 4p. A shell may have gaps between its marks, so its centre is a mean and needn't be a level. Weight in a distant band can pull a mark far out, and the centre too.", "Densities of states are of both spins, and are converged to about 5%, except beside narrow peaks and in dips. Those at the Fermi level are averaged over about 0.1 eV, so beside a steep edge they take in its tail.", "The rest of the states lies in shells that aren't named, such as most elements' outer s, or in no orbital, as between the atoms. Most metals' empty p shells aren't projected on, so their neighbours' counts and shares take in part of that weight.", "The remaining notes are on the crystal's structure and ground state.", "r²SCAN can give a metal moments that are too large, or that the real one lacks, and can choose the wrong order."], "values": {"filled_shells": {"V 3d": {"electrons_per_atom": 4.0, "centre_eV": -1.82, "lower_mark_eV": -5.2, "upper_mark_eV": -0.4}, "Ni 3d": {"electrons_per_atom": 8.9, "centre_eV": -2.27, "lower_mark_eV": -4.2, "upper_mark_eV": -0.9}, "Pd 4d": {"electrons_per_atom": 9.2, "centre_eV": -3.48, "lower_mark_eV": -5.6, "upper_mark_eV": -1.6}, "As 4s": {"electrons_per_atom": 1.6, "centre_eV": -12.54, "lower_mark_eV": -13.3, "upper_mark_eV": -7.4}, "As 4p": {"electrons_per_atom": 3.7, "centre_eV": -4.9, "lower_mark_eV": -6.9, "upper_mark_eV": -1.4}}, "states_at_the_fermi_level_per_eV_per_atom": 0.38, "mean_states_per_eV_per_atom_in_ranges_from_the_fermi_level": {"−1.5 to 0 eV": 0.75, "−0.3 to 0 eV": 0.45, "0 to 0.3 eV": 0.5, "0 to 1.5 eV": 0.51}, "shares_at_the_fermi_level_percent": {"V 3d": 38, "As 4p": 19, "Pd 4d": 19, "Ni 3d": 16, "As 4s": 3, "the rest": 5}, "states_at_the_fermi_level_per_eV_per_atom_of_its_element": {"V 3d": 0.87, "Ni 3d": 0.36, "Pd 4d": 0.21, "As 4s": 0.033, "As 4p": 0.22}}, "structure": {"cell": {"a": 3.746, "b": 7.451, "c": 6.294}, "sites": [["V", "2a", 0, 0.0623, 0], ["Ni", "2b", 0.5, 0.1771, 0.3289], ["Pd", "2a", 0, 0.3422, 0.6092], ["Pd", "2b", 0.5, 0.3769, 0.95], ["As", "2a", 0, 0.3464, 0.2228], ["As", "2b", 0.5, 0.1124, 0.6993]], "relaxed_in": "r²SCAN", "starting_structure": "a calculated one from the Alexandria database"}, "ground_state": {"method": "r²SCAN", "program": "our DFT code", "energy_above_hull_meV_per_atom": 37, "magnetic_order": "antiferromagnetic"}, "notes_on_the_results": {"notes": ["Within 1.5 eV of the Fermi level the density of states, per eV and atom and averaged over about 0.1 eV, is highest (0.98) at −1.25 eV. Within 1.5 eV of the Fermi level it is lowest (0.36) at −0.05 eV."]}, "run_times": {"this_property": ["Our DFT code, r²SCAN single point with density of states (24 atoms, 6×6×6 k-mesh, 1,100-point k-mesh for the density of states, spin-polarised): 9.2 min on 16 vCPUs (Intel Xeon)."]}}